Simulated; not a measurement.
{"title": "A matched pair for the selective deposition of Si: SiH₃Cl, with no inhibitor, on bare Si and on SiO₂", "precursor": "SiH₃Cl [chlorosilane]", "series": ["Selective deposition: SiH₃Cl [chlorosilane], with no inhibitor, on two surfaces. The first is each member in turn, and the second is amorphous SiO₂ with 4.1 OH per nm²", "Selective deposition: each precursor, with no inhibitor, on two surfaces. The first is bare Si(100), with buckled dimers (p(2×2)), and the second is amorphous SiO₂ with 4.1 OH per nm²", "Selective deposition: SiH₃Cl [chlorosilane], with no inhibitor, on two surfaces. The first is bare Si(100), with buckled dimers (p(2×2)), and the second is each member in turn"], "method": "Plane-wave PAW DFT, on periodic slabs. Learned potentials quenched any glass and proposed the poses and paths, and r²SCAN+rVV10 refined the lowest, so it gives the structures, bond lengths and charges. The other functionals' energies are single points on those structures, with hybrids only where the slab has a gap. A lower pose or path may exist, and only a few sorts of first reaction were searched.", "known_errors": "Such calculations failed our test of whether they predict a measured selectivity. A kinetic rule, which we fixed beforehand, turned their energies into a call of growth on one surface, on the other, or with no selectivity. It was right for 22 of 50 published cases (44%), where always saying “no selectivity” is right for 25. Of the 25 selective cases it got 6 and had 3 backwards, and it called 9 of the other 25 selective. Where all the functionals agreed it was right for 19 of 38. On 24 further cases it got 11, as does that same guess. This tests the slabs, the energies and that rule together, and says nothing of any one energy's accuracy. The simpler comparisons of rates that are given here weren't tested themselves, and neither they nor the methods' agreement should be read as a forecast of whether or where a film grows. Each surface is one small, ideal patch, which is taken to stay as it is. A rate is that of the most reactive site that was found, however scarce, so a face with few such sites can seem as reactive as one with many. Steps, grain boundaries, dirt, later reactions, the precursor's decomposition in the gas and the growth of nuclei are left out, so a ratio of first steps' rates isn't a film's selectivity. This method's transition states missed our check against measurements: r²SCAN+rVV10 put 18 of 19, mostly of small molecules on silicon and metals, lower against the gas than experiments do, and was off by 0.38 eV on average (76% of their mean size, or 3.7 decades in a rate at 250 °C), and rev-vdW-DF2 by 0.30 eV (59%). A second check judged r²SCAN+rVV10's mean errors by pass marks that we fixed beforehand. Its measurements are mostly of small molecules, and its desorptions mostly of weakly bound ones, near 200 K. The 55 free-energy barriers to desorption from metals were 22% off, mostly too high, which passes, but is no better than guessing one value for all (rev-vdW-DF2 was 30% off, mostly too low, and misses). Without Au and Ag r²SCAN+rVV10's error is 32%, which would miss. The 31 on bare oxides and graphite were 18% off, which passes (rev-vdW-DF2 was 29% off, and misses). The 20 prefactors of desorption were 1.5 decades off, mostly too high, which only just passes, but is no better than guessing one value for all. The 16 free-energy barriers to a first reaction on metals were 26% off, mostly too low, which misses (rev-vdW-DF2 was 26% off, mostly too low, and misses). The 14 free-energy barriers to a layer's decomposition on metals were 51% off, mostly too high, which misses, and is no better than guessing one value for all (rev-vdW-DF2 was 50% off, and misses). The worst was four times too high, in a perfect layer that left its fragments no free site, and 3 more layers gave no value. The 10 chances that a precursor reacts at a collision were 4.2 decades off, too high in 8, which misses, and is no better than guessing one value for all (rev-vdW-DF2 was 4.0 decades off, too high in 8, and misses). About half of those references are our estimates from the dose that saturates a face, whereas the calculation is for its best site. The 12 chances that H₂ or CH₄ reacts at a collision with a metal were 1.6 decades off, too high in 12, which passes (rev-vdW-DF2 was 1.0 decades off, too high in 10, and passes). The 43 full layers' densities were 27% off, which misses. On metals the outcome was right for 42 of 43 molecules that react on heating, and 18 of 27 that leave whole, which misses. Another 5 of its slowest cases hadn't ended. No rate was checked for a precursor of Mo, Ru or Hf, on a native oxide, or for any precursor on a layer. The SiO₂ slab isn't in its lowest form. The values here count from the slab as it was prepared, unless they say otherwise.", "definitions": "Energies are electronic ones, in eV, with no zero-point term. A binding energy, a top and a reaction energy count from the surface and the molecule apart, and are negative where they lie lower. A reaction's top is its highest saddle, or what stands in for one, and its products may lie higher still. Its barrier is that top above the whole molecule's bound state, as it's given. No barrier was searched between that state and the gas or a path's start, so the desorption barrier is taken as the binding's size. A reaction's values are those of the site where its path was followed, and its product may lie lower at another. A table of the fastest reaction's rates takes each method's own fastest at each temperature. A star marks what is bound to the surface, and ·H a molecule or ligand that has taken up a hydrogen.", "rates": {"about": "Rates are by transition-state theory, from each named method's energies on r²SCAN+rVV10's structures, with a value for each temperature. The spread is the range of the methods' logarithms. rev-vdW-DF2 and optB88-vdW are close kin, so their agreement shows little. Gases are ideal, with their translation, rigid rotation, symmetry number and spin. Calculated vibrations are r²SCAN+rVV10's harmonic ones, of the whole molecule and of the surface's light atoms that it engages. A small imaginary one counts as real, and any under 50 cm⁻¹ is raised to that. Estimated vibrations come from a rule of ours, which turns a gas's rigid motions into soft vibrations and is fitted to calculated ones, so their prefactors are only typical ones. On 919 calculated states, most of them outside that fit, it misses the free energy's thermal part by 12% on average (about 13-fold in a rate at 280 °C), and by far more with bulky ligands, so it's shifted to match a like calculated state where there is one. Every site is taken to cover 0.2 nm², to match the calculated one, to ignore its neighbours and to trap each molecule that strikes it while it's empty. Desorption follows from that by detailed balance. “At once” marks a constant over kT/h, about 10¹³ s⁻¹, where this theory fails and no spread is given. A reaction's rate is how fast an unreacted site is converted for good, if that were its only reaction. A product can fall back until its by-product leaves, or until a further step uses it up, which is assumed to take a second. Only the time that a site spends unreacted is counted, so a rate can exceed that step's. The rate includes the wait for a molecule, so it can't exceed the collisions, and methods that all reach that limit may still differ on the barrier. Tunnelling, other conformers and a weakly bound molecule's free gliding are left out, so the spread isn't the whole error. These are single steps on an ideal face, and not rates of growth.", "celsius": [400, 500, 600], "pressures_Pa": {"precursor": 10}}, "surfaces": {"bare Si": {"is": "bare Si(100), with buckled dimers (p(2×2))", "note": "The p(2×2) buckling stands in for the real face's closely related c(4×2).", "slab's_band_edges_from_the_vacuum_eV": {"r²SCAN+rVV10": {"highest_filled": -5.35, "lowest_empty": -4.9}, "HSE06-D3(BJ)": {"highest_filled": -5.51, "lowest_empty": -4.7}}}, "SiO₂": {"is": "amorphous SiO₂ with 4.1 OH per nm²", "note": "This is one patch of 1.5 nm² of one glass, whose sites differ from each other and from other patches'. It has strained small rings, and hollows about 5 Å deep.", "slab's_band_edges_from_the_vacuum_eV": {"r²SCAN+rVV10": {"highest_filled": -8.15, "lowest_empty": -1.93}, "HSE06-D3(BJ)": {"highest_filled": -9.09, "lowest_empty": -1.75}}}}, "precursor_on_the_clean_surfaces": {"bare Si": {"cell": "1.18 nm², 72 atoms before the gas, 2×2 k-points and 510 eV", "doubts": ["Scissions were searched for within a row of dimers. One across the trough between two rows is given only if a pose fell that way, and its top might be lower, as one molecule's was by 0.25 eV."], "whole_molecule": {"held_by": "1 bond between its Cl and the face's Si", "shortest_distances_Å": {"its Cl to the face's Si": 2.62}, "binding_energy_eV": {"r²SCAN+rVV10": -0.48, "rev-vdW-DF2": -0.47, "optB88-vdW": -0.54, "HSE06-D3(BJ)": -0.62, "spread": "0.15 eV (31%)"}, "vibrations": "calculated", "desorption": {"log10_prefactor_per_second_at_500_C": 14.8, "log10_rate_constant_per_second": {"r²SCAN+rVV10": [12.5, 12.8, 13.0], "rev-vdW-DF2": [12.5, 12.8, 13.1], "optB88-vdW": [12.0, 12.4, 12.6], "HSE06-D3(BJ)": [11.4, 11.9, 12.2], "spread": [1.1, 0.9, 0.9]}}}, "fastest_reaction_by_r²SCAN+rVV10_at_500_C": {"equation": "SiH₃Cl → SiH₃* + Cl* (one of its paths)", "sort": "scission of its Si–Cl bond", "lengths_at_its_top_Å": {"Si–Cl, parting": 2.23, "Si–Si, forming": 2.92, "Cl–Si, forming": 2.32}, "barrier_eV": {"r²SCAN+rVV10": 0.16, "rev-vdW-DF2": 0.21, "optB88-vdW": 0.24, "HSE06-D3(BJ)": 0.17, "spread": "0.08 eV (50%)"}, "top_eV": {"r²SCAN+rVV10": -0.32, "rev-vdW-DF2": -0.27, "optB88-vdW": -0.3, "HSE06-D3(BJ)": -0.45, "spread": "0.18 eV (56%)"}, "reaction_energy_eV": {"r²SCAN+rVV10": -2.34, "rev-vdW-DF2": -2.15, "optB88-vdW": -2.24, "HSE06-D3(BJ)": -2.44, "spread": "0.29 eV (12%)"}, "vibrations": "calculated and estimated", "log10_prefactor_per_second_at_500_C": 11.8}, "log10_rate_of_the_fastest_reaction_per_site_per_second": {"r²SCAN+rVV10": [2.6, 2.3, 1.8], "rev-vdW-DF2": [2.2, 1.9, 0.8], "optB88-vdW": [2.5, 2.2, 1.3], "HSE06-D3(BJ)": [3.5, 3.1, 2.4], "spread": [1.3, 1.2, 1.6]}, "other_reactions": [{"equation": "SiH₃Cl → SiH₃* + Cl* (one of its paths)", "r²SCAN+rVV10": {"top_eV": -0.32, "reaction_energy_eV": -2.34}}]}, "SiO₂": {"cell": "1.45 nm², 101 atoms before the gas, 1×1 k-points and 540 eV", "whole_molecule": {"held_by": "no bond or hydrogen bond, going by distances", "shortest_distances_Å": {"its Si to the face's O": 3.05}, "bader_charge_of_the_bound_molecule_e": 0.01, "binding_energy_eV": {"r²SCAN+rVV10": -0.55, "rev-vdW-DF2": -0.52, "optB88-vdW": -0.67, "HSE06-D3(BJ)": -0.64, "ωB97M-V": -0.6, "spread": "0.15 eV (27%)"}, "vibrations": "calculated", "desorption": {"log10_prefactor_per_second_at_500_C": 14.8, "log10_rate_constant_per_second": {"r²SCAN+rVV10": [11.9, 12.3, 12.6], "rev-vdW-DF2": [12.1, 12.5, 12.7], "optB88-vdW": [11.0, 11.5, 11.8], "HSE06-D3(BJ)": [11.2, 11.7, 12.0], "ωB97M-V": [11.5, 12.0, 12.3], "spread": [1.1, 1.0, 0.9]}}}, "fastest_reaction_by_r²SCAN+rVV10_at_500_C": {"equation": "O–H* + SiH₃Cl → O–SiH₃* + HCl", "sort": "exchange of its Cl with the face's O–H", "lengths_at_its_top_Å": {"O–H, parting": 0.97, "Si–Cl, parting": 2.35, "H–Cl, forming": 2.31, "Si–O, forming": 1.98}, "barrier_eV": {"r²SCAN+rVV10": 0.95, "rev-vdW-DF2": 1.01, "optB88-vdW": 1.08, "HSE06-D3(BJ)": 1.09, "ωB97M-V": 1.04, "spread": "0.14 eV (15%)"}, "top_eV": {"r²SCAN+rVV10": 0.4, "rev-vdW-DF2": 0.49, "optB88-vdW": 0.41, "HSE06-D3(BJ)": 0.44, "ωB97M-V": 0.44, "spread": "0.09 eV (22%)"}, "reaction_energy_with_the_by_product_in_the_gas_eV": {"r²SCAN+rVV10": -0.09, "rev-vdW-DF2": -0.05, "optB88-vdW": -0.13, "HSE06-D3(BJ)": -0.1, "ωB97M-V": -0.13, "spread": "0.08 eV"}, "desorption_barrier_of_the_by_product_eV": {"r²SCAN+rVV10": 0.43, "rev-vdW-DF2": 0.39, "optB88-vdW": 0.43, "HSE06-D3(BJ)": 0.42, "ωB97M-V": 0.35, "spread": "0.08 eV (19%)"}, "vibrations": "calculated", "log10_prefactor_per_second_at_500_C": 11.3}, "log10_rate_of_the_fastest_reaction_per_site_per_second": {"r²SCAN+rVV10": [-3.4, -2.8, -2.4], "rev-vdW-DF2": [-4.0, -3.4, -2.9], "optB88-vdW": [-3.4, -2.9, -2.4], "HSE06-D3(BJ)": [-3.7, -3.1, -2.7], "ωB97M-V": [-3.7, -3.1, -2.7], "spread": [0.6, 0.6, 0.5]}, "other_reactions": [{"equation": "O–H* + SiH₃Cl → O–SiH₂Cl* + H₂", "r²SCAN+rVV10": {"top_eV": 0.61, "reaction_energy_with_the_by_product_in_the_gas_eV": -0.93, "the_same_with_the_product_settled_to_a_lower_form_which_the_rates_do_not_use_eV": -1.14}}]}}, "comparison": {"about": "These are calculated steps on ideal slabs, and no forecast of whether or where a film grows, even where the methods agree. A rule that we built on such steps called 22 of 50 published cases of selective deposition rightly (44%), where always saying “no selectivity” gets 25. What follows comes from the same states as the rates above. The precursor's uptake is how often an empty site gains it for at least a second. Where the bound molecule stays that long, every collision is assumed to count, less any that a calculated saddle before that state turns back. Otherwise it's the collisions times the chance of its likeliest reaction that leaves its central atom there. It has a range where a product can fall back or carry that atom off, or where the whole molecule, if it ignored its neighbours, would fill most sites but leaves within a second, as the further step that uses that state up takes a second or no time. Where r²SCAN+rVV10 has a by-product leave within that second, its calculated exit is the further step, and gives no range.", "log10_of_the_precursor's_uptake_on_bare Si_over_that_on_SiO₂": {"r²SCAN+rVV10": [5.9, 5.2, 4.2], "rev-vdW-DF2": [6.2, 5.2, "3.7 to 4.8"], "optB88-vdW": [5.8, 5.0, 3.7], "HSE06-D3(BJ)": [7.1, 6.3, 5.0], "spread": [1.3, 1.3, 1.3]}, "at_500_C": "By r²SCAN+rVV10, on bare Si the precursor is taken up by reacting (SiH₃Cl → SiH₃* + Cl* (one of its paths)), at about 10^2 s⁻¹. On SiO₂ the precursor is taken up by reacting (O–H* + SiH₃Cl → O–SiH₃* + HCl), at about 10^-3 s⁻¹. Its calculated uptake is at least tenfold faster on bare Si by all 4 methods."}, "run_times": {"about": "Measured hours of all the calculations that this pair draws on, most of which other records share. A card is a GPU.", "programs": ["dft", "dft", "PET-MAD-S 1.6.0", "simple-dftd3 1.7"], "r²SCAN+rVV10": {"core_hours": 76.16}, "rev-vdW-DF2": {"core_hours": 7.19}, "optB88-vdW": {"core_hours": 6.14}, "HSE06-D3(BJ)": {"core_hours": 20.84}, "ωB97M-V": {"core_hours": 41.09, "card_hours": 0.01}, "searches, and other runs": {"core_hours": 79.51, "card_hours": 0.09}}}